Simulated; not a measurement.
{"step": "H2* → 2 H*", "covered_by": "Al*, 23 in the cell, or 15.7 a nm²", "face": "θ-CuAl₂(001)", "about": "Part of a network of reactions for the thermal atomic layer deposition of CuAl2 on itself. The slab was cut from the crystal at rev-vdW-DF2's lattice (a = 6.044, c = 4.870 Å), and is 7.1 Å thick, with its lowest 55% of atoms held and Al outermost. In rev-vdW-DF2 it had the lowest surface energy of 29 endings of 9 low-index faces that aren't polar, each in its smallest cell, at chemical potentials midway between those of the film's equilibria with its two neighbouring solids. In rev-vdW-DF2's tests of this slab with Cl, CO and an adatom, a finer k-mesh than the energies' moved an energy of adsorption by up to 0.07 eV (5.8%), a wider cell (where the site was the same) by 0.02 eV (1.8%), and more held layers by 0.10 eV (8.0%), where the percentages are of those energies' mean size. The film is taken to be this form of the crystal, though it may grow in another, or be amorphous.", "method": "Plane-wave PAW DFT in our DFT code. rev-vdW-DF2 made the structures and vibrations, from starts that learned potentials proposed, and r²SCAN+rVV10, optB88-vdW and RPBE are single points on those structures. optB88-vdW is close kin to rev-vdW-DF2, so their agreement shows little. RPBE has no dispersion, so it binds large fragments too weakly, to the slab and to each other. A star marks what is adsorbed. Energies are electronic, with no zero-point energy unless they say so. PET-MAD ran with D3 dispersion. The slab is Al64Cu24, with its lowest 48 atoms held, in a cell of 1.46 nm² by 27.5 Å, with a dipole correction. Its k-mesh is 3×3 for structures and 3×3 for energies, which are extrapolated from a Gaussian smearing of 0.2 eV. Each energy had a search for lower electronic states. rev-vdW-DF2's also tested for a magnet, and the other methods have spin only where it found one. In a bond or a structure the slab's atoms are marked (s) and the layer's (l), and z is from the slab's highest atom under the layer alone. Atoms count as bonded within 1.22 times the sum of their covalent radii plus 0.1 Å, and hollows of different stacking aren't told apart. Wavenumbers are with the slab held still, so by the reduced mass the stretch of a bond to one of its atoms is too low, by up to about half where that atom is much the lighter. The layer is held still too, so the stretch of a heavy atom's bond to one of its light atoms can be several times too low. The layer serves as the surface. Its atoms stay near their places in the lowest arrangement found in which all touch the slab, and none of the slab's moves by over about 1.8 Å. Each energy is taken against that layer alone. Whatever the equation names is added to the whole layer. Whether such a layer would form, or last at a process's temperature, isn't tested here. Each reactant and product is at its lowest found, in a cell of its own with the whole layer. But H2* was sought by landing the free molecule, so a lower form may lie behind a barrier. A path may pass through such a form, and the values still count from the given one.", "the_layer_alone_in_rev-vdW-DF2": {"copies_by_their_bonds": {"Al to 4 Al and 1 Cu": 7, "Al to 1 Al": 6, "Al to 2 Al": 5, "Al to 3 Al": 3, "no bond to the slab": 2}, "contacts_of_bonding_length_between_copies": {"Al–Al": 59}}, "search": "The learned potential PET-MAD began 18 scans and 40 guesses with the bonds half made, and refined the lowest. DFT tried 2 of its lowest paths, and a lower one may exist. Moves between sites are taken to be faster than the step.", "known_errors": ["Against 15 barriers of small molecules on Ru, Rh, Ir and NiAl, derived from measurements (three are those of functionals that match molecular beams, one of them RPBE), the mean absolute error was 0.41 eV (46% of the mean size) in rev-vdW-DF2, 0.50 (55%) in r²SCAN+rVV10, 0.35 (39%) in optB88-vdW and 0.16 (18%) in RPBE. On average rev-vdW-DF2 put the 7 from the gas 0.56 eV (77%) too low, the 5 splittings on the surface 0.29 eV (31%) too low and the 3 recombinations 0.28 eV (22%) too high. In rev-vdW-DF2, 29 differences between them of over 0.2 eV (0.87 on average) were 58% off, and 86% had the right sign. So rev-vdW-DF2 missed our pass mark (0.2 eV and 25%, with differences under 50% off and 85% right in sign). RPBE met it. Trends between faces are barely tested. No measured case had a halogen, a precursor or a large ligand, or was on Mo or a silicide.", "That check is of clean faces. Among spectators only two values were checked, water's binding among O on Ru and CO's barrier to burning among O on Rh (with 0.44 of a layer, against the measured 0.5), and the mean absolute error was 0.18 eV (20% of the mean size) in rev-vdW-DF2, 0.33 (37%) in r²SCAN+rVV10, 0.18 (21%) in optB88-vdW and 0.27 (30%) in RPBE. These are too few for a pass.", "A lower arrangement may exist. A fragment that is no step's reactant has seldom had such a start.", "Of 161 random states and tops on covered faces, a search twice as long from another seed found one lower by over 0.1 eV for 29 (18%), by 1.12 eV at most, and only a higher one for 25. It found one for 1 of the 2 that had none.", "In 14 random cases with no spin in the narrower cells, VASP's r²SCAN+rVV10 gave the saddles' heights over their two ends within 0.008 eV of this program's on average (1.0% of their mean size), and 0.04 eV at worst."], "outcome": "The top is a saddle that was converged on DFT's forces, with a negative curvature along its mode. DFT relaxations from its two sides gave the structures before and after it. Those could stop at 0.05 eV/Å, so either may be a shelf and no true minimum.", "top_above_the_reactants_eV": {"covered": {"rev-vdW-DF2": 0.72, "r²SCAN+rVV10": 0.62, "optB88-vdW": 0.78, "RPBE": 0.82, "range": "0.20 eV, 27% of their mean size (0.16 eV without RPBE)"}, "clean": {"rev-vdW-DF2": 0.63, "r²SCAN+rVV10": 0.56, "optB88-vdW": 0.68, "RPBE": 0.73}}, "top_above_the_free_molecule_eV": {"covered": {"rev-vdW-DF2": 0.67, "r²SCAN+rVV10": 0.58, "optB88-vdW": 0.71, "RPBE": 0.83, "range": "0.25 eV, 36% of their mean size (0.13 eV without RPBE)", "signs": "agree"}, "clean": {"rev-vdW-DF2": 0.58, "r²SCAN+rVV10": 0.51, "optB88-vdW": 0.61, "RPBE": 0.74}}, "top_above_the_products_eV": {"covered": {"rev-vdW-DF2": 0.83, "r²SCAN+rVV10": 0.83, "optB88-vdW": 0.95, "RPBE": 0.95, "range": "0.12 eV, 13% of their mean size (0.12 eV without RPBE)"}, "clean": {"rev-vdW-DF2": 0.76, "r²SCAN+rVV10": 0.66, "optB88-vdW": 0.9, "RPBE": 0.81}}, "reaction_energy_eV": {"covered": {"rev-vdW-DF2": -0.11, "r²SCAN+rVV10": -0.22, "optB88-vdW": -0.17, "RPBE": -0.13, "range": "0.11 eV, 70% of their mean size (0.11 eV without RPBE)", "signs": "agree"}, "clean": {"rev-vdW-DF2": -0.13, "r²SCAN+rVV10": -0.1, "optB88-vdW": -0.22, "RPBE": -0.07}}, "rise_of_the_top_from_the_clean_face_eV": {"rev-vdW-DF2": 0.09, "r²SCAN+rVV10": 0.07, "optB88-vdW": 0.09, "RPBE": 0.09, "range": "0.02 eV, of values near zero (0.02 eV without RPBE)", "signs": "agree"}, "rates": {"about": "By transition-state theory, at kT/h over the highest in free energy of the top and the two sides, with no tunnelling, diffusion or count of equivalent paths. Where two fragments meet, a constant is per site, and is to be multiplied by both coverages. The adsorbate's atoms vibrate harmonically on a rigid slab, with imaginary modes and those under 50 cm⁻¹ raised to that, which understates the entropy of what is loosely bound. They leave out the layer's own vibrations and the entropy of its arrangements.", "°C": [200, 300, 400], "forward": {"rev-vdW-DF2_zero_point_change_to_the_top_eV": -0.06, "rev-vdW-DF2_prefactor_over_the_top_at_300_°C_per_s": "7.9e+09", "log10_rate_constant_per_s": {"rev-vdW-DF2": [3.0, 4.1, 4.9], "r²SCAN+rVV10": [4.1, 5.0, 5.6], "optB88-vdW": [2.4, 3.6, 4.4], "RPBE": [2.0, 3.2, 4.1], "range": [2.1, 1.8, 1.5], "range_without_RPBE": [1.7, 1.4, 1.2]}}, "backward": {"rev-vdW-DF2_zero_point_change_to_the_top_eV": -0.08, "rev-vdW-DF2_prefactor_over_the_top_at_300_°C_per_s": "4.5e+12", "log10_rate_constant_per_s": {"rev-vdW-DF2": [4.6, 6.0, 7.0], "r²SCAN+rVV10": [4.6, 6.0, 7.0], "optB88-vdW": [3.3, 5.0, 6.1], "RPBE": [3.3, 5.0, 6.1], "range": [1.3, 1.0, 0.9], "range_without_RPBE": [1.3, 1.0, 0.9]}}, "from_the_gas": {"about": "Of an ideal gas that is trapped at every collision, and then either leaves or takes this step, on 15 sites a nm².", "collisions_per_site_and_s_at_10_Pa": [57000.0, 52000.0, 48000.0], "log10_chance_per_collision": {"rev-vdW-DF2": [-8.1, -6.9, -6.1], "r²SCAN+rVV10": [-7.2, -6.2, -5.5], "optB88-vdW": [-8.5, -7.3, -6.4], "RPBE": [-9.8, -8.4, -7.3], "range": [2.6, 2.2, 1.8], "range_without_RPBE": [1.3, 1.1, 0.9]}}}, "in_rev-vdW-DF2": {"apart": {"H2*": "no bond to the slab", "H*": "H to 1 Al"}, "along_the_path": {"before": {"eV_against_the_top_on_the_structures_mesh": -0.69, "parting_H1–H2_Å": 0.75, "bonded": "no bond to the slab"}, "top": {"eV_against_the_top_on_the_structures_mesh": 0.0, "parting_H1–H2_Å": 1.16, "bonded": "H to 1 Al (×2)"}, "after": {"eV_against_the_top_on_the_structures_mesh": -0.8, "parting_H1–H2_Å": 4.02, "bonded": "H to 1 Al (×2)"}}, "at_the_top": {"bonds_to_the_slab_Å": {"H1–Al(l)": [1.79], "H2–Al(l)": [1.78]}, "bader_charge_e": -0.85, "bader_charges_e": {"H1": -0.42, "H2": -0.43}, "work_function_eV": {"the_layer_alone": 4.32, "with_it": 4.35}, "wavenumbers_cm-1": "1193i 339 553 733 802 1280", "structure_Å": "H1 0.00 0.00 4.30; H2 -0.87 -0.76 4.22; Al(l) 1.03 0.98 3.22; Al(l) -1.92 -1.54 3.02"}}, "doubts": ["Some of these results are doubtful; see the notes after them."], "notes_on_the_results": {"doubts": ["H2* has an imaginary mode, of 82i cm⁻¹, so a lower structure may lie near.", "The top moves distant atoms of the slab or the layer by up to 0.41 Å, so its energy may include a change of the face itself."]}, "run_times": ["a search for a fragment's layers with the learned potential PET-MAD (116 atoms): 3,541 s on 16 vCPUs (AMD EPYC).", "anneals by molecular dynamics, and relaxations with a learned potential, and not DFT (111 atoms): 121 s on one shared H100.", "relaxations with a learned potential, and not DFT (111 atoms): 2 s on one shared H100.", "rev-vdW-DF2 relaxation of a slab in our DFT code, 8 runs (111 atoms): 81 to 549 s each on 16 vCPUs (AMD EPYC, Intel Xeon).", "rev-vdW-DF2 single point on a slab in our DFT code, with a search for lower electronic states, 4 runs (111 to 113 atoms): 62 to 296 s each on 16 vCPUs (AMD EPYC, Intel Xeon).", "a search for a fragment's poses with the learned potential PET-MAD (113 atoms): 119 s on 16 vCPUs (Intel Xeon).", "a search for a step's saddles with the learned potential PET-MAD (113 atoms): 468 s on 16 vCPUs (AMD EPYC).", "rev-vdW-DF2 search for a saddle and its ends in our DFT code, with the learned potential PET-MAD choosing the steps (113 atoms): 2,513 s on 16 vCPUs (Intel Xeon).", "r²SCAN+rVV10 single point on a slab in our DFT code, with a search for lower electronic states, 2 runs (111 to 113 atoms): 134 to 206 s each on 16 vCPUs (AMD EPYC, Intel Xeon).", "optB88-vdW single point on a slab in our DFT code, with a search for lower electronic states, 2 runs (111 to 113 atoms): 56 to 132 s each on 16 vCPUs (AMD EPYC, Intel Xeon).", "RPBE single point on a slab in our DFT code, with a search for lower electronic states, 2 runs (111 to 113 atoms): 62 to 63 s each on 16 vCPUs (AMD EPYC, Intel Xeon).", "rev-vdW-DF2 force constants of an adsorbate by finite differences in our DFT code (113 atoms): 408 s on 16 vCPUs (Intel Xeon)."]}